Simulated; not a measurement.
{"material": "amorphous La₂₂Ta₂₂Te₅₆ oxide", "family": "optical oxide films and glasses", "design": {"base": "Te", "second": "Ta", "second_percent": 22, "third": "La", "third_percent": 22, "fourth": null, "fourth_percent": 0}, "nominal_atomic_percent": {"La": 7.33, "O": 66.67, "Ta": 7.33, "Te": 18.67}, "method": "One cell of this glass, which learned potentials quenched from the melt and DFT then relaxed. One cell's values scatter about the glass's. Springs kept the hot anions from pairing. So fast a quench leaves more disorder than a real glass has, and the composition may really crystallise or unmix. VASP then calculated the cells in r²SCAN+rVV10 at one k-point, without spin. A cell counts as relaxed if no force is over 0.15 eV/Å. A learned potential proposes how the ions follow a strain or a field, and directions in which it slides are pinned. That can leave one cell's modulus a fifth too high. The moduli are Voigt's averages, an upper bound. Neighbours are counted within 1.32 times the cation's usual distance to its three nearest anions, and their means are over the cations. The mean bond length averages each kind of bond's median. The formation energy is from the elements' crystals and molecules, whose runs had their own cutoff and k-meshes, with no correction. The electrons' responses are plain r²SCAN's. The spectrum is of independent electrons on a finer mesh, with the empty bands raised by HSE06's shift. Tauc's line is fitted where α is 30,000 to 200,000 per cm, and no gap is given where it ends well below the cells' lowest transitions. The index is at 633 nm, from ε∞ in a finite field, with that spectrum's dispersion.", "check_against_measurements": {"summary": "Against measurements on dense films and bulk glasses of oxides and oxynitrides, this method's mean error, and its root-mean-square error in a change, were: density 1% low and 5% (45 cases); Young's modulus 18% low and 21% (29 cases); index 1% high and 3% (34 cases); dielectric constant κ 3% low and 37% (76 cases); Tauc gap 13% low and 23% (31 cases, and 1 with no value). Over amorphous materials of all sorts, they were 1% high and 2% for 50 bond lengths, and 1% high and 13% for 53 coordination numbers. No formation energy or thermal conductivity was compared.", "properties": {"density": {"bar": "met", "least_change_taken_as_resolved": "12%"}, "Young's modulus": {"bar": "missed, with an error in a change of 21% (23% among films), against a bar of 11% and 64% for predicting no change", "least_change_taken_as_resolved": "26%"}, "refractive index": {"bar": "missed, with an error in a change of 4.1% among films, against a bar of 3.5% and 19% for predicting no change", "least_change_taken_as_resolved": "7%"}, "dielectric constant κ": {"bar": "missed, with an error in a change of 37% (45% among films), against a bar of 15% and 90% for predicting no change", "least_change_taken_as_resolved": "57%"}, "Tauc gap": {"bar": "missed, with an error in a change of 23%, against a bar of 9% and 39% for predicting no change", "least_change_taken_as_resolved": "26%"}, "mean bond length": {"bar": "missed, with an error in a change of 2.7% among films, against a bar of 2% and 22% for predicting no change", "least_change_taken_as_resolved": "4%"}, "mean coordination number": {"bar": "missed, with an error in a change of 13% (15% among films), against a bar of 10% and 69% for predicting no change", "least_change_taken_as_resolved": "17%"}}}, "atoms_in_the_cell": {"La": 8, "O": 68, "Ta": 8, "Te": 18}, "density_g_per_cm3": 6.258, "youngs_modulus_gpa": 54.144, "mean_coordination": 5.118, "mean_bond_length_angstrom": 2.159, "formation_energy_ev_per_atom": -2.217, "static_dielectric_constant": 23.814, "refractive_index": 2.112, "tauc_gap_ev": 3.767, "bulk_modulus_gpa": 49.788, "shear_modulus_gpa": 20.528, "electronic_dielectric_constant": 4.251, "hse06_gap_between_levels_at_gamma_ev": 3.711, "failures": [], "structure_from_the_learned_potential": {"cubic_cell_side_angstrom": 11.63, "positions_angstrom": {"La": [[4.95, 0.172, 0.544], [8.662, 8.238, 6.198], [7.691, 4.705, 4.422], [8.349, 9.552, 11.279], [5.647, 8.519, 8.916], [0.247, 11.346, 6.628], [3.928, 1.034, 8.245], [7.959, 0.75, 5.268]], "O": [[7.547, 8.54, 1.651], [6.761, 6.888, 4.916], [11.239, 6.718, 3.418], [5.17, 10.121, 2.309], [3.331, 11.455, 10.223], [2.253, 9.841, 6.332], [0.541, 0.516, 10.83], [10.106, 10.287, 9.698], [1.618, 7.185, 5.365], [4.693, 6.212, 7.943], [5.586, 5.067, 0.577], [7.717, 1.087, 7.826], [9.378, 10.901, 6.646], [9.901, 3.304, 1.97], [4.904, 10.545, 7.616], [10.346, 2.702, 10.846], [10.601, 0.283, 4.425], [4.848, 8.36, 6.274], [9.321, 2.896, 4.981], [11.465, 3.63, 8.459], [1.079, 10.053, 8.994], [0.155, 5.081, 6.153], [9.159, 8.483, 4.005], [4.244, 3.357, 7.839], [3.395, 8.111, 9.398], [10.512, 0.933, 8.43], [2.946, 4.303, 0.99], [6.411, 4.358, 6.472], [5.681, 1.446, 9.932], [7.412, 7.037, 7.904], [4.207, 1.169, 3.58], [1.707, 11.591, 3.889], [0.121, 9.575, 4.703], [7.194, 7.477, 10.521], [1.507, 3.013, 10.586], [9.809, 7.76, 10.242], [7.713, 9.824, 8.742], [11.623, 4.992, 0.235], [6.579, 2.469, 4.214], [2.677, 5.299, 9.636], [1.471, 1.32, 8.266], [8.4, 4.831, 9.823], [0.828, 7.237, 9.281], [7.34, 11.583, 1.088], [9.261, 5.889, 5.667], [5.829, 9.617, 11.303], [4.428, 7.572, 3.548], [4.901, 4.696, 3.197], [8.825, 1.34, 3.037], [0.033, 4.011, 3.609], [9.845, 10.759, 1.676], [6.893, 10.17, 5.583], [8.316, 0.532, 10.244], [2.068, 6.77, 0.118], [10.073, 6.329, 8.138], [0.301, 9.15, 11.322], [0.309, 2.148, 5.428], [0.03, 1.257, 2.37], [10.803, 8.857, 7.425], [8.636, 5.911, 2.613], [2.225, 5.907, 2.945], [2.684, 0.563, 1.326], [2.648, 9.575, 0.474], [7.59, 2.861, 0.057], [2.888, 1.699, 5.986], [5.102, 2.383, 1.234], [2.31, 4.259, 4.988], [5.458, 0.96, 6.041]], "Ta": [[0.928, 5.591, 4.264], [10.61, 2.444, 3.708], [11.205, 8.69, 9.185], [1.675, 10.744, 10.639], [1.77, 4.701, 11.216], [8.913, 11.253, 8.44], [0.097, 2.064, 9.417], [8.444, 6.592, 9.423]], "Te": [[5.675, 8.61, 1.372], [9.626, 7.474, 2.543], [2.51, 6.804, 8.441], [1.932, 8.947, 4.733], [4.812, 2.421, 4.966], [9.838, 4.165, 0.269], [2.375, 1.486, 2.879], [11.52, 11.0, 3.012], [7.415, 2.098, 9.649], [3.978, 5.735, 1.925], [1.391, 8.255, 0.978], [4.919, 6.758, 5.165], [10.109, 4.793, 7.039], [8.984, 0.82, 1.218], [5.028, 10.32, 5.747], [1.658, 3.141, 6.407], [5.624, 4.579, 8.154], [6.428, 3.62, 1.453]]}}, "structure_relaxed_by_dft": {"cubic_cell_side_angstrom": 11.64, "positions_angstrom": {"La": [[4.98, 0.176, 0.533], [8.69, 8.275, 6.204], [7.655, 4.696, 4.43], [8.361, 9.537, 11.315], [5.673, 8.5, 8.937], [0.251, 11.369, 6.641], [3.939, 1.02, 8.231], [7.966, 0.74, 5.269]], "O": [[7.534, 8.537, 1.686], [6.755, 6.874, 4.907], [11.259, 6.737, 3.394], [5.203, 10.172, 2.291], [3.353, 11.494, 10.252], [2.236, 9.834, 6.354], [0.535, 0.56, 10.873], [10.103, 10.332, 9.808], [1.576, 7.211, 5.384], [4.714, 6.196, 7.975], [5.542, 5.025, 0.521], [7.732, 1.068, 7.832], [9.373, 10.93, 6.647], [9.991, 3.279, 1.923], [4.938, 10.55, 7.612], [10.345, 2.729, 10.832], [10.562, 0.261, 4.437], [4.905, 8.358, 6.303], [9.315, 2.904, 4.969], [11.472, 3.627, 8.461], [1.11, 10.115, 9.111], [0.134, 5.11, 6.14], [9.192, 8.463, 4.003], [4.223, 3.355, 7.828], [3.415, 8.103, 9.4], [10.559, 0.895, 8.441], [2.92, 4.315, 1.024], [6.389, 4.352, 6.469], [5.713, 1.416, 9.898], [7.455, 7.065, 7.91], [4.159, 1.101, 3.534], [1.685, 11.53, 3.839], [0.101, 9.591, 4.763], [7.25, 7.478, 10.534], [1.492, 3.034, 10.608], [9.867, 7.771, 10.281], [7.755, 9.809, 8.76], [11.596, 5.025, 0.185], [6.56, 2.438, 4.166], [2.655, 5.323, 9.654], [1.489, 1.347, 8.267], [8.479, 4.846, 9.828], [0.839, 7.286, 9.279], [7.362, 11.619, 1.044], [9.245, 5.88, 5.668], [5.846, 9.603, 11.32], [4.438, 7.663, 3.589], [4.923, 4.753, 3.199], [8.833, 1.369, 3.002], [0.003, 4.042, 3.622], [9.819, 10.792, 1.688], [6.901, 10.179, 5.578], [8.34, 0.566, 10.233], [2.026, 6.783, 0.141], [10.11, 6.358, 8.104], [0.317, 9.194, 11.417], [0.305, 2.131, 5.4], [0.021, 1.204, 2.398], [10.782, 8.959, 7.533], [8.656, 5.883, 2.637], [2.256, 5.936, 2.98], [2.644, 0.465, 1.275], [2.711, 9.53, 0.477], [7.589, 2.851, 0.033], [2.868, 1.684, 5.962], [5.114, 2.368, 1.248], [2.295, 4.252, 4.98], [5.435, 0.939, 5.991]], "Ta": [[0.928, 5.6, 4.282], [10.615, 2.451, 3.704], [11.254, 8.774, 9.282], [1.712, 10.815, 10.763], [1.752, 4.73, 11.238], [8.949, 11.251, 8.469], [0.11, 2.072, 9.434], [8.514, 6.611, 9.421]], "Te": [[5.672, 8.634, 1.394], [9.634, 7.444, 2.544], [2.505, 6.816, 8.456], [1.899, 8.963, 4.749], [4.789, 2.365, 4.881], [9.834, 4.174, 0.254], [2.326, 1.401, 2.826], [11.45, 10.967, 3.032], [7.428, 2.1, 9.607], [3.957, 5.735, 1.92], [1.422, 8.279, 1.03], [4.919, 6.781, 5.159], [10.118, 4.817, 7.025], [8.995, 0.847, 1.191], [5.04, 10.294, 5.754], [1.656, 3.117, 6.382], [5.614, 4.555, 8.153], [6.425, 3.625, 1.401]]}}, "run_times": ["melt and quench on the learned potential PET-MAD-S 1.6 (with VASP's single points, to correct its pressure), 6 runs (96 to 102 atoms): 7,260 to 7,809 s each on 4 vCPUs (AMD EPYC).", "r²SCAN+rVV10 relaxation in VASP, 6 runs (96 to 102 atoms): 944 to 4,084 s each on 16 vCPUs (AMD EPYC, Intel Xeon).", "r²SCAN response to a field in VASP, 4 runs (96 to 102 atoms): 1,456 to 4,904 s each on 16 vCPUs (AMD EPYC, Intel Xeon).", "r²SCAN response to a field in VASP (again, by damped steps, as the Born charges had missed their sum rule) (99 atoms): 7,509 s on 16 vCPUs (AMD EPYC).", "r²SCAN+rVV10 force constants in VASP, 4 runs (96 to 102 atoms): 631 to 1,567 s each on 16 vCPUs (AMD EPYC, Intel Xeon).", "r²SCAN+rVV10 elastic constants in VASP, 6 runs (96 to 102 atoms): 1,095 to 1,727 s each on 16 vCPUs (AMD EPYC, Intel Xeon).", "HSE06 levels in VASP, 4 runs (96 to 102 atoms): 346 to 447 s each on 16 vCPUs (AMD EPYC, Intel Xeon).", "r²SCAN optical spectrum in VASP, 4 runs (96 to 102 atoms): 645 to 1,144 s each on 16 vCPUs (AMD EPYC, Intel Xeon)."]}